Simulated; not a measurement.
{"property": "XPS core-level shifts at a defect", "host": "quartz-type GeO₂", "formula": "GeO2", "space_group": "P3_121", "defect": "F on a site of O next to a vacancy of O", "symbol": "F_O–v_O(-1)", "charge": -1, "series": ["Core-level shifts of F in quartz-type GeO₂", "Core-level shifts of the host's atoms around a guest on a site of O next to a vacancy of O in quartz-type GeO₂"], "method": "Every value is calculated by DFT, and not measured, in the plane-wave PAW program VASP 6.6.1. The cell has 126 sites, on a lattice from r²SCAN in our DFT code, with one mean-value k-point, a cutoff of 410 eV, a finer grid for the density than usual and the PAW files F, Ge_d_GW and O. The start is the lowest state of this charge in an earlier search of many sites, shapes and spins, in r²SCAN and HSE06. Its relaxation is in the meta-GGA r²SCAN, as a closed shell. That state's bonds, charges and core levels are used to choose at most three atoms, within 5.5 Å of the defect. On that structure, r²SCAN, the screened hybrid HSE06 and the GGA PBEsol give each one's binding energy as the difference of two total energies (ΔSCF), without and with a whole core hole. Its electron leaves the cell, the valence electrons relax, and the atoms and the other core electrons are held. The hole has no spin, and there is no spin–orbit coupling. Such an energy holds a constant of the PAW file, so only its shift is given, from a reference in the same supercell. Our own code aligns each cell with the perfect one by its far atoms' core levels, and takes out the potential of a charged defect's images, as Kumagai and Oba's point charges (Phys. Rev. B 89, 195205) in the crystal's calculated static permittivity. Bader charges are from critic2, with the smooth valence density summed in the whole density's basins, so they can differ from all-electron ones. The warm-ups start from neutral atoms' density, which in a charged cell draws a harmless warning from VASP's mixer (BRMIX).", "definitions": "A positive shift is to a higher binding energy. It's that between two peaks of one sample, with one Fermi level, in the limit of few defects. A defect that moves the Fermi level also moves all the peaks together, which isn't counted. A charged defect's own potential is counted, with no screening by free carriers or by a nearby defect of the other sign. The initial-state part is from the Kohn–Sham core level in the ground state, and the screening part is the rest, which is negative where the electrons screen the hole better than at the reference. The final state is the one that an SCF with a closed shell reached, and there are no satellites, widths or intensities. Few atoms lie beside a dilute defect, so a shift doesn't show that its peak could be seen. A small v is a vacancy.", "lab_check": "This method missed its lab check, whose mark was a mean miss of 25%. On 36 shifts of a host's atom with one or two known bonds changed, r²SCAN's mean miss was 0.63 eV, or 56% of the measured shifts' mean size (59% in HSE06 and 52% in PBEsol). Of the 34 that were measured at 0.3 eV or more, it gave 33 the right sign and 1 almost no shift, but it gave the smaller shift of Si–H in silicon the wrong sign. All are lines of O, C, Si, Ge or As, so no metal's line was checked, and none was measured at a lone defect in a bulk crystal. They are of the same bond at a surface, at an interface or in a film, where its strain, screening and charge differ. Our shift was too large in 13 of the 14 where our defect was charged (mostly O–H), and too small in 15 of the 22 where it was neutral. On 6 shifts between two forms of a guest, mostly in heavily doped or implanted samples, r²SCAN's mean miss was 2.55 eV (89%), with every sign right. Most of that miss is from two shifts in SiO₂ between forms of opposite charge, which it made about 2.5 times too large.", "known_error": "In our tests in r²SCAN, a cell about twice as large moved 35 shifts at 16 charged defects by a mean 0.02 eV (1.5% of their mean size) and at most 0.08, and 12 shifts at 6 neutral ones by a mean 0.04 eV (6%) and at most 0.15, at a deep defect in silicon. A cutoff of 600 eV with harder PAW files for the light elements moved 20 shifts by a mean 0.01 eV (0.7%). Like atoms' core levels in the perfect cells differ by up to 0.04 eV, and mostly by under 0.01, so a shift of under 0.1 eV means little. Searching 61 defects again, with three times the random moves, found a lower state at 7 of their 183 stable charges (4%).", "notes": ["Any electrons in the empty site are counted in its neighbours' Bader charges, and can be shared out unevenly among like atoms, so only their sum is reliable."], "lines": [{"line": "F 1s", "atom": "F1", "which": "the defect's own F", "neighbours_in_r²SCAN": "2 Ge at 2.05 to 2.07 Å and 2 O at 2.65 to 2.66 Å", "Bader_charge_in_r²SCAN_e": -0.81, "against": "the line of F_O(+1) in the same crystal", "shift_eV": {"r²SCAN": -4.35, "HSE06": -4.47, "PBEsol": -4.21}, "agreement_between_methods": "The three methods agree on the sign. They span 0.26 eV, or 6% of their mean size.", "parts_in_r²SCAN_eV": {"initial_state": -3.96, "screening": -0.39}, "alignment_and_images_included_in_r²SCAN_eV": -1.1, "reference_sites_in_r²SCAN": [{"neighbours": "2 Ge at 1.88 to 1.92 Å", "Bader_charge_e": -0.74}]}, {"line": "Ge 2p", "atom": "Ge5", "which": "the Ge whose bonds the defect changes most, or one of several such, which is on or near a site of its own, 1.5 Å from the nearest part of the defect", "neighbours_in_r²SCAN": "3 O at 1.78 to 1.79 Å and 1 Ge at 2.48 Å", "Bader_charge_in_r²SCAN_e": 1.84, "against": "the line of Ge in the perfect crystal", "shift_eV": {"r²SCAN": -1.18, "HSE06": -1.19, "PBEsol": -1.12}, "agreement_between_methods": "The three methods agree on the sign. They span 0.07 eV, or 6% of their mean size.", "parts_in_r²SCAN_eV": {"initial_state": -0.71, "screening": -0.47}, "alignment_and_images_included_in_r²SCAN_eV": -0.53, "reference_sites_in_r²SCAN": [{"neighbours": "4 O at 1.75 to 1.76 Å", "Bader_charge_e": 2.52}]}, {"line": "O 1s", "atom": "O12", "which": "of the O at and around the defect, the one with the largest initial-state shift, which is on or near a site of its own, 2.8 Å from the nearest part of the defect", "neighbours_in_r²SCAN": "2 Ge at 1.73 to 1.82 Å", "Bader_charge_in_r²SCAN_e": -1.27, "against": "the line of O in the perfect crystal", "shift_eV": {"r²SCAN": -1.28, "HSE06": -1.32, "PBEsol": -1.23}, "agreement_between_methods": "The three methods agree on the sign. They span 0.09 eV, or 7% of their mean size.", "parts_in_r²SCAN_eV": {"initial_state": -1.1, "screening": -0.18}, "alignment_and_images_included_in_r²SCAN_eV": -0.51, "reference_sites_in_r²SCAN": [{"neighbours": "2 Ge at 1.75 to 1.76 Å", "Bader_charge_e": -1.26}]}], "structure_in_r²SCAN": {"shape": "One F lies between the sites, with 2 Ge at 2.05 to 2.07 Å and 2 O at 2.65 to 2.66 Å. A 2-fold site of O is empty, 1.52 Å from the F. A 2-fold site of O is empty, 1.53 Å from the F. The two empty sites are 3.02 Å apart. Of the host's other atoms, these have drawn together: Ge–Ge from 3.16 to 2.48 Å and Ge–Ge from 3.16 to 2.48 Å.", "largest_force_eV_per_Å": 0.03, "triplet_above_the_closed_shell_at_this_structure_and_k_point_eV": 3.84, "nearest_and_most_shifted_atoms": {"columns": "atom, x, y and z (Å from the defect's middle), Bader charge (e), and initial-state shift (eV; F 1s, Ge 2p and O 1s) from its own site in the perfect crystal, or for one of the defect's own atoms from its reference", "rows": ["F1 -0.060 -0.123 0.005 -0.81 -3.96", "Ge2 -1.706 0.440 1.130 +2.04 -0.59", "Ge3 1.238 -1.246 -1.125 +2.05 -0.60", "Ge4 0.168 0.835 2.707 +1.85 -0.69", "Ge5 0.660 0.588 -2.694 +1.84 -0.71", "O6 1.864 1.014 2.214 -1.26 -0.77", "O7 -0.045 2.143 -2.205 -1.26 -0.76", "O8 2.409 -1.074 0.212 -1.25 -0.89", "O9 -2.137 1.522 -0.226 -1.25 -0.88", "O10 0.348 -2.717 -0.626 -1.26 -0.73", "O11 -2.525 -1.069 0.627 -1.26 -0.72", "O12 2.350 -1.845 -2.431 -1.27 -1.10", "O13 -0.257 0.108 -4.157 -1.26 -0.68", "O14 -2.787 1.114 2.423 -1.27 -1.10", "O15 0.196 -0.233 4.148 -1.26 -0.66", "O16 -0.087 2.450 3.411 -1.26 -0.83", "O17 2.194 1.170 -3.388 -1.26 -0.83"]}, "references": {"F_O(+1)": "One F lies on a 2-fold site of O, with 2 Ge at 1.88 to 1.92 Å."}, "primitive_cell_Å": ["4.9873 0.0000 0.0000", "-2.4936 4.3191 0.0000", "0.0000 0.0000 5.6746"], "supercell_matrix": [[0, 1, -2], [2, -1, 0], [-3, -2, 0]], "nearest_image_Å": 12.4}, "run_times": ["r²SCAN relaxation in VASP, with core levels and a triplet's single point, 2 runs (125 to 126 atoms): 1,141 to 1,260 s each on 16 vCPUs (AMD EPYC, Intel Xeon).", "r²SCAN relaxation of the perfect cell in VASP, with core levels (126 atoms): 855 s on 16 vCPUs (AMD EPYC).", "r²SCAN single point in VASP, and its Bader charges in critic2, 3 runs (125 to 126 atoms): 316 to 771 s each on 16 vCPUs (AMD EPYC, Intel Xeon).", "r²SCAN single points without a core hole and with each, in VASP, from a semilocal warm-up, 4 runs (125 to 126 atoms): 389 to 727 s each on 16 vCPUs (AMD EPYC, Intel Xeon).", "HSE06 single point without a core hole, in VASP, from a semilocal warm-up, 3 runs (125 to 126 atoms): 1,205 to 1,516 s each on 16 vCPUs (AMD EPYC).", "HSE06 single point with a core hole, in VASP, from a semilocal warm-up, 6 runs (125 to 126 atoms): 1,074 to 1,854 s each on 16 vCPUs (AMD EPYC).", "PBEsol single points without a core hole and with each, in VASP, from a semilocal warm-up, 4 runs (125 to 126 atoms): 196 to 535 s each on 16 vCPUs (AMD EPYC, Intel Xeon).", "PBEsol single point without a core hole, in VASP, from a semilocal warm-up (126 atoms): 123 s on 16 vCPUs (AMD EPYC)."]}